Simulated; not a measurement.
{"formula": "Rb3AgPd2F9", "space_group": "P-3m1", "property": "Bader charges", "method": {"name": "r²SCAN, with Bader's analysis of the density", "program": "our DFT code", "known_error": "In our tests on over 100 crystals, our DFT code's and VASP's mean charges of an element differed by 0.01 e in the median, and by about 0.3 e at most, in perchlorates, where our DFT code's match a calculation with all the electrons."}, "notes": ["A Bader charge is not an oxidation state: in a salt it's usually smaller, and in an alloy it also counts how the atoms share the space.", "Our own script averages the atoms' charges, and gives any maximum of the density on a bond between two like atoms of a non-metal or metalloid to those atoms.", "Electrons between the atoms, as in an electride, count as an atom's unless the density has a maximum there.", "The remaining notes are on the crystal's structure and ground state.", "Without a U, r²SCAN can turn an insulating oxide or halide with moments into a metal.", "r²SCAN can give a metal moments that are too large, or that the real one lacks, and can choose the wrong order."], "values": {"mean_charges_e": {"Rb": 0.91, "Ag": 1.07, "Pd": 1.34, "F": -0.72}, "mean_basin_volumes_Å3": {"Rb": 24.3, "Ag": 15.3, "Pd": 13.5, "F": 14.1}}, "structure": {"cell": {"a": 6.105, "c": 7.491}, "sites": [["Rb", "1a", 0, 0, 0], ["Rb", "2d", "1/3", "2/3", 0.338], ["Ag", "1b", 0, 0, 0.5], ["Pd", "2d", "1/3", "2/3", 0.8382], ["F", "3e", 0.5, 0, 0], ["F", "6i", 0.1717, 0.8283, 0.6756]], "relaxed_in": "r²SCAN", "starting_structure": "a calculated one from the Alexandria database"}, "ground_state": {"method": "r²SCAN", "program": "our DFT code", "energy_above_hull_meV_per_atom": 13, "magnetic_order": "antiferromagnetic"}, "notes_on_the_results": {"notes": ["The remaining notes are on the crystal's structure and ground state.", "The ground state's Fermi level lies about 0.2 eV below a gap of about 0.9 eV, with 2 holes between them for every 30 atoms."]}, "run_times": {"this_property": ["Our DFT code, r²SCAN single point with Bader charges (30 atoms, 243 k-points, spin-polarised): 72 s on 16 vCPUs (Intel Xeon)."]}}